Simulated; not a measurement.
{"formula": "FeCr2O4", "space_group": "Fd-3m", "property": "relaxed structure and ground state", "method": {"name": "rev-vdW-DF2", "program": "VASP 6.6.1", "in_general": "The crystal is relaxed with density functional theory in VASP, a plane-wave PAW code, using rev-vdW-DF2, a nonlocal van der Waals functional, with spin. DFT starts from a learned potential's guess (PET-MAD or PET-OMat) where that lies near the starting structure, and from the starting structure too where the guess goes far. A few collinear magnetic orders are tried wherever a moment survives, and the relaxation keeps the starting symmetry unless such an order lowers it. All this is at 0 K, for perfectly ordered crystals, without zero-point energy, spin–orbit coupling or a Hubbard U. VASP gives the energies, forces and stresses, and our own optimiser moves the atoms and the cell, with the stress corrected for the finite cutoff.", "caveats": ["This functional's exchange is a GGA's, which makes a magnetic insulator's gap far too narrow, or closes it. In our test rev-vdW-DF2 gave NiCl₂ 1.0 eV, where HSE06 gave 4.2.", "The ground state's runs didn't search the filling of the open d or f shell, so a state of lower energy, perhaps with a gap, may have been missed."]}, "notes": ["This functional's exchange is a GGA's, which makes a magnetic insulator's gap far too narrow, or closes it. In our test rev-vdW-DF2 gave NiCl₂ 1.0 eV, where HSE06 gave 4.2."], "values": {"volume_Å3_per_atom": 10.3, "density_g_per_cm3": 5.15, "formation_energy_eV_per_atom": -1.83, "band_gap_eV": 0.0, "magnetic_order": "ferrimagnetic", "net_spin_moment_μB_per_formula_unit": 1.0, "largest_atomic_spin_moment_μB": 3.07}, "structure": {"origin_choice": 2, "cell": {"a": 8.325}, "sites": [["Fe", "8a", 0.125, 0.125, 0.125], ["Cr", "16d", 0.5, 0.5, 0.5], ["O", "32e", 0.2606, 0.2606, 0.2606]], "relaxed_in": "rev-vdW-DF2", "starting_structure": "a measured one from the Crystallography Open Database", "before_relaxation": {"space_group": "Fd-3m", "origin_choice": 2, "cell": {"a": 8.376}, "sites": [["Fe", "8a", 0.125, 0.125, 0.125], ["Cr", "16d", 0.5, 0.5, 0.5], ["O", "32e", 0.2627, 0.2627, 0.2627]]}}, "measured": ["Measured at an unlisted temperature: a = 8.376 Å (Lenaz et al., Physics and Chemistry of Minerals, 2004; COD 9007325). The relaxed volume is 1.8% smaller. In the measured cell, the relaxed fractional coordinates put every atom within 0.03 Å of its measured place."], "notes_on_the_results": {"notes": ["Relaxed FeCr₂O₄: space group Fd-3m, 14 atoms in the primitive cell, 10.30 Å³ per atom, 5.15 g/cm³", "Neighbours: Fe has 4 O at 1.96 Å [FeO₄ tetrahedron]. Cr has 6 O at 2.00 Å [CrO₆ octahedron, angles 85 to 95°]. O has 1 Fe at 1.96 Å and 3 Cr at 2.00 Å. The shortest Cr–Cr distance is 2.94 Å, Fe–Cr 3.45 Å and Fe–Fe 3.60 Å.", "Formation energy: −1.830 eV per atom, from ferromagnetic bcc Fe (space group Im-3m), antiferromagnetic bcc Cr (space group Im-3m) and O₂ molecules.", "Magnetism: undecided, since the lowest states are too close to rank with confidence. One has a net moment of 2.0 μB per formula unit, and the results here are for another, which is ferrimagnetic, with a net moment of 1.00 μB per formula unit (μ₀M = 0.162 T). Spins are opposed in half of the Cr–Cr pairs at 2.94 Å and in 3/4 of the Cr–Fe pairs at 3.45 Å. The moments within atomic spheres, whose radii are about 0.4 of each atom's shortest bond and so grow with it, are Fe 3.07; Cr 2.31 and −2.32; O 0.07 μB.", "This is the lowest state found from 19 collinear starts. On the structure relaxed from parallel spins, rougher runs with fewer k-points give the states these energies in meV per Fe or Cr atom, by the share of pairs that are opposed: Cr opposed to Fe (none of Cr–Cr at 2.96 Å, all of Cr–Fe at 3.48 Å and none of Fe–Fe at 3.63 Å), −132; this order (half of Cr–Cr at 2.96 Å, 3/4 of Cr–Fe at 3.48 Å and none of Fe–Fe at 3.63 Å), −127; 2/3 of Cr–Cr at 2.96 Å, half of Cr–Fe at 3.48 Å and none of Fe–Fe at 3.63 Å, −100; parallel, 0. With each relaxed and with the full k-points, this state lies 138 meV per Fe or Cr atom below parallel spins. The order that is lowest in the list ends 2.3 meV per Fe or Cr atom above this one. The list leaves out further states, from −98 up.", "The Fe ions lie on a symmetry axis with their d level partly filled. Uniform strains that split it led to no clearly lower state, but no run started from a Jahn–Teller distortion that alternates from ion to ion. So rev-vdW-DF2 could have missed a gap that needs such a distortion, or an order of the orbitals or charges.", "This order strains the crystal by up to 1.6% and shifts atoms by up to 0.01 Å, which is averaged out in the structure above.", "Band gap (rev-vdW-DF2): none, so it is a metal. The density of states at the Fermi level, averaged over about 0.1 eV, is 0.80 per eV per atom. Its spin polarisation is 100%, in favour of the minority spin. It is a half-metal: the majority spin has a gap of 1.54 eV, with the Fermi level 0.98 eV above the gap's lower edge."]}, "run_times": {"this_calculation": ["VASP, rev-vdW-DF2 single point, 26 runs (14 atoms): from 60 s (3×3×3 k-mesh, spin-polarised, light settings) to 5.9 min (7×7×7 k-mesh, spin-polarised) on 16 vCPUs, summing to 72 min.", "VASP, rev-vdW-DF2 single point, 2 runs (28 atoms, 64 k-points, spin-polarised, light settings): 4.1 to 8.3 min each on 32 vCPUs.", "The learned potential PET-OMat, finite-difference Hessian to precondition DFT's relaxation, 3 runs (14 atoms): 10 to 12 s each on 4 vCPUs (AMD EPYC), summing to 34 s.", "VASP, rev-vdW-DF2 relaxation, 3 runs (14 atoms, 5×5×5 k-mesh, spin-polarised): from 5.6 min (4 steps) to 11 min (5 steps) on 16 vCPUs (AMD EPYC), summing to 23 min.", "VASP, rev-vdW-DF2 single point with band energies (14 atoms, 7×7×7 k-mesh, bands at 136 k-points, spin-polarised): 19 min on 16 vCPUs (AMD EPYC).", "Together these used 37 vCPU-hours."]}}